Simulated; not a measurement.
{"formula": "Y4Al2O9", "space_group": "P2_1/c", "property": "electronic permittivity and Born charges", "method": {"name": "HSE06 perturbation theory, with the ions held, on the structure from r²SCAN", "program": "dft", "known_error": "In our tests of HSE06 on 19 crystals without moments, the electronic permittivity was typically 2% from the measured one, and at worst 35% too low."}, "notes": ["The indices and the reflectance, at normal incidence, hold well below the gap and above the vibrations, and the polarisability is by Clausius and Mossotti's relation. A single permittivity is a mean over directions, and the single index and the reflectance follow from the mean electronic permittivity. The principal indices are listed lowest first, and the birefringence is their spread.", "Tensors have x along a and y in the plane of a and b, and a Born tensor is that of the atom at its site's listed position, with a row for each direction of the field. An element's sites are numbered in the structure's order.", "The structure's stability wasn't tested in HSE06.", "The remaining notes are on the crystal's structure and ground state.", "The gap in r²SCAN is typically 20 to 30% too narrow, by our tests."], "values": {"electronic_permittivity": 3.29, "refractive_index": 1.81, "principal_refractive_indices": [1.796, 1.819, 1.826], "birefringence": 0.03, "reflectance_below_the_gap": 0.084, "electronic_polarisability_Å3_per_formula_unit": 20.9, "electronic_permittivity_tensor": [[3.33, 0, 0.02], [0, 3.31, 0], [0.02, 0, 3.23]], "born_charges_e": [{"site": "Y1", "mean": 3.63, "tensor": [[3.97, 0.05, 0.03], [0, 3.67, -0.27], [0.07, -0.33, 3.25]]}, {"site": "Y2", "mean": 3.7, "tensor": [[3.86, -0.07, -0.06], [-0.04, 3.67, -0.34], [-0.04, -0.42, 3.56]]}, {"site": "Y3", "mean": 3.73, "tensor": [[4.09, -0.06, 0.11], [-0.04, 3.78, 0.4], [0.12, 0.48, 3.32]]}, {"site": "Y4", "mean": 3.65, "tensor": [[3.72, 0.02, 0.08], [-0.03, 3.72, 0.2], [0.03, 0.2, 3.51]]}, {"site": "Al1", "mean": 2.58, "tensor": [[2.29, 0.13, 0.09], [0.19, 2.59, 0.23], [0.06, 0.32, 2.88]]}, {"site": "Al2", "mean": 2.58, "tensor": [[2.25, 0.15, -0.01], [0.22, 2.7, -0.18], [-0.02, -0.19, 2.8]]}, {"site": "O1", "mean": -2.14, "tensor": [[-2.25, -0.16, -0.13], [-0.14, -2.45, -0.24], [-0.11, -0.21, -1.72]]}, {"site": "O2", "mean": -2.18, "tensor": [[-2.23, 0.31, -0.23], [0.23, -2.29, 0], [-0.16, -0.07, -2.02]]}, {"site": "O3", "mean": -2.19, "tensor": [[-2.08, 0.23, 0.19], [0.16, -2.07, 0.1], [0.11, 0.09, -2.42]]}, {"site": "O4", "mean": -2.37, "tensor": [[-2.39, 0.05, 0.11], [0.03, -2.15, -0.16], [0.07, -0.09, -2.57]]}, {"site": "O5", "mean": -2.04, "tensor": [[-2.29, 0.01, -0.02], [0.02, -1.88, -0.14], [0, -0.19, -1.94]]}, {"site": "O6", "mean": -2.17, "tensor": [[-2.08, 0.27, -0.25], [0.21, -2.16, 0.07], [-0.18, 0.04, -2.26]]}, {"site": "O7", "mean": -2.43, "tensor": [[-2.39, -0.06, -0.15], [-0.04, -2.4, -0.19], [-0.12, -0.16, -2.49]]}, {"site": "O8", "mean": -2.17, "tensor": [[-2.34, -0.17, 0.08], [-0.15, -2.47, 0.3], [0.09, 0.28, -1.69]]}, {"site": "O9", "mean": -2.2, "tensor": [[-2.12, -0.28, 0.17], [-0.19, -2.25, -0.14], [0.09, -0.13, -2.23]]}]}, "measured": ["Measured on Y4Al2O9 (phase not stated): refractive index 1.76 (sputtered film, middle of transparent range).", "Measured on Y4Al2O9 (phase not stated): refractive index 1.76 (sputtered film, visible range)."], "structure": {"cell": {"a": 7.347, "b": 10.415, "c": 11.135, "beta": 108.35}, "sites": [["Y", "4e", 0.0852, 0.117, 0.4117], ["Y", "4e", 0.2321, 0.6118, 0.7131], ["Y", "4e", 0.2764, 0.0941, 0.8051], ["Y", "4e", 0.4092, 0.6326, 0.0587], ["Al", "4e", 0.0883, 0.6801, 0.3842], ["Al", "4e", 0.4551, 0.1748, 0.1243], ["O", "4e", 0.0258, 0.5244, 0.3293], ["O", "4e", 0.0332, 0.2286, 0.7477], ["O", "4e", 0.1134, 0.7366, 0.5366], ["O", "4e", 0.1891, 0.0033, 0.6064], ["O", "4e", 0.3185, 0.7228, 0.3824], ["O", "4e", 0.3218, 0.2366, 0.9779], ["O", "4e", 0.3334, 0.0002, 0.3911], ["O", "4e", 0.4329, 0.0104, 0.1414], ["O", "4e", 0.4759, 0.2418, 0.7659]], "relaxed_in": "r²SCAN", "starting_structure": "a calculated one from the Materials Project"}, "ground_state": {"method": "r²SCAN", "program": "dft", "energy_above_hull_meV_per_atom": 22, "magnetic_order": "none"}, "run_times": {"this_property": ["HSE06 single point (60 atoms, 4 k-points): 38 s on 16 vCPUs (AMD EPYC).", "HSE06 DFPT permittivity and Born charges with their ground state (60 atoms, 4 k-points): 13 min on 32 vCPUs (AMD EPYC).", "Together these used 7.0 vCPU-hours."]}}